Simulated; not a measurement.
{"formula": "Mg6CoIn2", "space_group": "P-62m", "property": "electric field gradients and quadrupole couplings", "method": {"name": "r²SCAN", "program": "dft", "known_error": "In our tests on 74 crystals, none a known magnet or with a U, 83 quadrupole couplings lay typically 10% from the measured ones, but small ones can be far off, and in four salts with nearly degenerate d orbitals Fe's Mössbauer splittings were mostly 1.6 to 3 times too large."}, "notes": ["The gradients are for atoms at rest. Vzz is the tensor's principal value of largest size. A coupling is the size of eQVzz/h, for the isotope's tabulated quadrupole moment Q (Stone, IAEA, INDC(NDS)-0833, 2021). A site's number counts its element's sites in the structure's order.", "Spin–orbit coupling is left out, which can move the gradients at and beside In. In our tests it moved some heavy elements' by next to nothing, and Bi's in Bi₂Se₃ by over half.", "The remaining notes are on the crystal's structure and ground state.", "r²SCAN puts the magnetic metals Cr, Fe and Co too low in energy beside many of their compounds, so one that has been made can seem unstable, most of all where that element is among its competing phases.", "r²SCAN can give a metal moments that are too large, or that the real one lacks, and can choose the wrong order."], "caution": "Some of these results are doubtful; see the notes after them.", "structure": {"cell": {"a": 8.095, "c": 3.281}, "sites": [["Mg", "3f", 0.3577, 0, 0], ["Mg", "3g", 0.7451, 0, 0.5], ["Co", "1a", 0, 0, 0], ["In", "2d", "1/3", "2/3", 0.5]], "relaxed_in": "r²SCAN", "starting_structure": "a guess, made by putting other elements into a known structure and scaling its cell"}, "values": {"sites": {"Mg1": {"Vzz_1e21_V_per_m2": -0.45, "asymmetry": 0.72, "isotope": "25Mg", "quadrupole_coupling_size_MHz": 2.15, "highest_NQR_line_MHz": 0.595}, "Mg2": {"Vzz_1e21_V_per_m2": 0.67, "asymmetry": 0.41, "isotope": "25Mg", "quadrupole_coupling_size_MHz": 3.21, "highest_NQR_line_MHz": 0.935}, "Co": {"Vzz_1e21_V_per_m2": 5.53, "asymmetry": 0.09, "isotope": "59Co", "quadrupole_coupling_size_MHz": 56.2, "highest_NQR_line_MHz": 12.0}, "In": {"Vzz_1e21_V_per_m2": 11.0, "asymmetry": 0.02, "Vzz_axis": "along c (towards a neighbouring In)", "isotope": "115In", "quadrupole_coupling_size_MHz": 206, "highest_NQR_line_MHz": 34.3}}}, "ground_state": {"method": "r²SCAN", "program": "dft", "energy_above_hull_meV_per_atom": 74, "magnetic_order": "antiferromagnetic"}, "notes_on_the_results": {"notes": ["By Löwdin's projections, In's p orbital along the axis of Vzz holds 0.83 electrons, and the two across it 1.25 each on average. These counts move charge from anions to cations, so they compare only between sites with like neighbours, and to about 0.03 electron. In our tests such counts followed large changes of a gradient, but not always those of about 10%.", "At Mg1, Mg2 and Co, a coarser mesh of k-points may change the gradient by up to a quarter, or by 0.04 × 10²¹ V/m² where it is small.", "The gradients are those of the magnetic state, whose order, uneven filling of the orbitals or slight distortion can give a site a gradient or an asymmetry that the structure's symmetry forbids. Where it makes a site's atoms differ, the largest is given. Vzz runs from +0.64 to +0.67 at Mg2. An NQR line leaves out the hyperfine field of that order, which would split it."]}, "run_times": {"this_property": ["r²SCAN single point with electric field gradients, 2 runs (18 atoms, spin-polarised): 58 s (240 k-points) and 95 s (576 k-points) on 16 vCPUs (AMD EPYC).", "r²SCAN single point (18 atoms, 240 k-points, spin-polarised): 75 s on 16 vCPUs (AMD EPYC).", "Together these used 61 vCPU-minutes."]}}